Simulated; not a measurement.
{"formula": "Cs3Ca2PaS6", "space_group": "C2/m", "property": "band gap", "method": {"name": "HSE06, without phonons or spin–orbit coupling, but for the values that name the coupling", "program": "dft", "known_error": "In our three tests on gaps that end in an empty f level, HSE06 without spin–orbit coupling lay 0 to 1.1 eV above the measured optical gap."}, "notes": ["The change that spin–orbit coupling makes to the gap is from HSE06 made self-consistent with it.", "Coordinates of k are in the reciprocal axes of the conventional cell.", "The remaining notes are on the crystal's structure and ground state.", "Few compounds of Pa have been made, so a missing competing phase is likelier than usual."], "structure": {"cell": {"a": 7.141, "b": 12.356, "c": 8.337, "beta": 106.45}, "sites": [["Cs", "2a", 0, 0, 0], ["Cs", "4g", 0, 0.3259, 0], ["Ca", "4h", 0, 0.166, 0.5], ["Pa", "2d", 0, 0.5, 0.5], ["S", "4i", 0.2506, 0, 0.6866], ["S", "8j", 0.2172, 0.3438, 0.6828]], "relaxed_in": "r²SCAN+rVV10", "starting_structure": "a calculated one from the Alexandria database"}, "values": {"band_gap_eV": 3.48, "gap_type": "direct", "valence_top_at": "zone-boundary point k = (0, 1, 0.5)", "conduction_bottom_at": "zone-boundary point k = (0, 1, 0.5)", "least_direct_gap_eV": 3.48, "band_gap_with_spin_orbit_eV": 3.38, "least_direct_gap_with_spin_orbit_eV": 3.38}, "ground_state": {"method": "r²SCAN+rVV10", "program": "dft", "energy_above_hull_meV_per_atom": 0, "band_gap_eV": 2.42, "band_gap_with_spin_orbit_eV": 2.29, "magnetic_order": "none"}, "notes_on_the_results": {"notes": ["The valence bands are as high at a point near k = (0.11, 1, 0.39), to within 0.01 eV."]}, "run_times": {"this_property": ["HSE06 single point with band energies, 2 runs (12 atoms): 2.8 min (30 k-points, bands at 7 k-points) and 3.8 min (12 k-points, bands at 3 k-points) on 16 vCPUs (AMD EPYC).", "HSE06+SOC single point with band energies (12 atoms, 12 k-points, bands at 3 k-points): 13 min on 16 vCPUs (AMD EPYC).", "Together these used 5.1 vCPU-hours."]}}